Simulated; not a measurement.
{"formula": "NbRhIn", "space_group": "P6_3/mmc", "property": "orbital make-up of the electronic states", "method": {"name": "r²SCAN, with Löwdin's projections of the states", "program": "our DFT code", "known_error": "In our tests on 61 crystals, our DFT code and VASP agreed within 0.05 eV on a centre and 1 point on a share nine times in ten, but another choice of orbitals often changes a share by 10 to 60% of itself, and typically moves a centre by 0.1 eV, or by 0.3 for an early metal's d and 0.7 for a metal's p."}, "notes": ["Our DFT code projects the states on free atoms' orbitals, made orthogonal by Löwdin's method, and our own script averages over energy, so counts and shares are approximate.", "A shell's centre is the mean energy of the middle 80% of its filled states, over all its element's atoms, and its marks are the means around their 10% and 90% points. Its count includes its share of the bonds, so a formally empty shell has one too.", "Energies are from the Fermi level, and states are counted down to −12 eV, or −17 for Nb 4d, In 5s and In 5p. A shell may have gaps between its marks, so its centre is a mean and needn't be a level. Weight in a distant band can pull a mark far out, and the centre too.", "Densities of states are of both spins, and are converged to about 5%, except beside narrow peaks and in dips. Those at the Fermi level are averaged over about 0.1 eV, so beside a steep edge they take in its tail.", "The rest of the states lies in shells that aren't named, such as most elements' outer s, or in no orbital, as between the atoms. Most metals' empty p shells aren't projected on, so their neighbours' counts and shares take in part of that weight.", "These states are calculated without spin–orbit coupling, which would split In 5p."], "structure": {"cell": {"a": 4.661, "c": 5.423}, "sites": [["Nb", "2a", 0, 0, 0], ["Rh", "2c", "1/3", "2/3", 0.25], ["In", "2d", "1/3", "2/3", 0.75]], "relaxed_in": "r²SCAN", "starting_structure": "a calculated one from the Alexandria database"}, "values": {"filled_shells": {"Nb 4d": {"electrons_per_atom": 4.2, "centre_eV": -2.45, "lower_mark_eV": -5.3, "upper_mark_eV": -0.6}, "Rh 4d": {"electrons_per_atom": 8.4, "centre_eV": -2.77, "lower_mark_eV": -4.3, "upper_mark_eV": -1.2}, "In 5s": {"electrons_per_atom": 1.0, "centre_eV": -6.97, "lower_mark_eV": -8.3, "upper_mark_eV": -3.9}, "In 5p": {"electrons_per_atom": 2.2, "centre_eV": -3.4, "lower_mark_eV": -6.0, "upper_mark_eV": -1.1}}, "states_at_the_fermi_level_per_eV_per_atom": 0.41, "mean_states_per_eV_per_atom_in_ranges_from_the_fermi_level": {"−1.5 to 0 eV": 0.68, "−0.3 to 0 eV": 0.37, "0 to 0.3 eV": 0.49, "0 to 1.5 eV": 0.88}, "shares_at_the_fermi_level_percent": {"Nb 4d": 60, "Rh 4d": 28, "In 5p": 9, "the rest": 3}, "states_at_the_fermi_level_per_eV_per_atom_of_its_element": {"Nb 4d": 0.74, "Rh 4d": 0.34, "In 5s": 0.005, "In 5p": 0.11}}, "ground_state": {"method": "r²SCAN", "program": "our DFT code", "energy_above_hull_meV_per_atom": 24, "magnetic_order": "none"}, "repeats": [{"of": "the analysis of the shells", "report": ["Our own script projected VASP's r²SCAN states of our DFT code's structure on free atoms' orbitals, made orthogonal by Löwdin's method, so counts and shares are approximate.", "Filled states per atom, of the shells that this analysis covers, with their centre, and in brackets their mean energies around the 10% and the 90% mark: Nb 4d, 4.2 electrons at −2.47 eV (−5.41 to −0.60); Rh 4d, 8.4 electrons at −2.77 eV (−4.34 to −1.23); In 5s, 1.0 electrons at −6.96 eV (−8.34 to −3.79); In 5p, 2.1 electrons at −3.40 eV (−6.01 to −1.08).", "Energies are from the Fermi level, and states are counted down to −12 eV, or −17 for Nb 4d, In 5s and In 5p. A shell may have gaps between its marks, and a little weight in a distant band can pull either one far out."]}, {"of": "the analysis of the Fermi level", "report": ["Our own script projected VASP's r²SCAN states of our DFT code's structure on free atoms' orbitals, made orthogonal by Löwdin's method, so counts and shares are approximate.", "States at the Fermi level, per eV and per atom of each element: Nb 4d 0.749, Rh 4d 0.342, In 5s 0.006 and In 5p 0.107. So the states there are 60% Nb 4d, 27% Rh 4d, 9% In 5p and 3% in other orbitals.", "All the states, of both spins, per eV and atom: 0.415 at the Fermi level. Below it they average 0.372 over 0.3 eV and 0.685 over 1.5 eV, and above it 0.487 and 0.879.", "Within 1.5 eV of the Fermi level, and averaged over about 0.1 eV, that density is highest (1.28) at +1.20 eV. It is lowest (0.37) at −0.20 eV."]}], "notes_on_the_results": {"notes": ["Within 1.5 eV of the Fermi level the density of states, per eV and atom and averaged over about 0.1 eV, is highest (1.28) at +1.15 eV. Within 1.5 eV of the Fermi level it is lowest (0.37) at −0.20 eV."]}, "run_times": {"this_property": ["Our DFT code, r²SCAN single point with density of states (6 atoms, 567 k-points, 3,072-point k-mesh for the density of states): 21 s on 4 vCPUs (AMD EPYC)."]}}